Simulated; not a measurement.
{"formula": "NdOBr", "space_group": "P4/nmm", "property": "band gap under pressure", "method": {"name": "r²SCAN, from cells of slightly less and more volume with the shape and atoms relaxed, at 0 K", "program": "our DFT code", "known_error": "In our tests of r²SCAN on nine mostly stiff crystals without moments, the gap's dE/d ln V was on average 1.0 eV from the measured one and its dE/dP 7 meV per GPa, though a soft crystal's error per GPa can be many times that; none of those tests used our PAW files with 4f in the core."}, "notes": ["The remaining notes are on the crystal's structure and ground state.", "Nd is calculated as trivalent, with its 4f electrons held in the core, so their moment and levels are left out. Its PAW file is pslibrary's, regenerated with an added f projector that was set by agreement with VASP.", "The gap in r²SCAN is usually too narrow, but the 4f levels that are left out, above all Pr's and Tb's, can really lie inside a wide gap, and make the real one narrower still."], "caution": "Some of these results are doubtful; see the notes after them.", "structure": {"origin_choice": 2, "cell": {"a": 4.013, "c": 8.189}, "sites": [["Nd", "2c", 0.25, 0.25, 0.1462], ["O", "2a", 0.75, 0.25, 0], ["Br", "2c", 0.25, 0.25, 0.6584]], "relaxed_in": "r²SCAN", "starting_structure": "a measured one from the Crystallography Open Database"}, "values": {"gap_slope_with_pressure_meV_per_GPa": null, "gap_slope_with_log_volume_eV": null, "least_direct_gap_slope_with_log_volume_eV": null, "hydrostatic_bulk_modulus_GPa": null}, "ground_state": {"method": "r²SCAN", "program": "our DFT code", "energy_above_hull_meV_per_atom": 0, "band_gap_eV": 4.96, "magnetic_order_without_4f_moments": "none"}, "notes_on_the_results": {"notes": ["With 2% less and more volume (steps of 0.02 in ln V), and the shape and atoms relaxed, the pressure changes by +0.25 and −0.23 GPa, which is a bulk modulus of 12.0 GPa. Each 1% of volume changes a by −0.06% and c by 1.13%. Since layers, chains and molecules are too easily squeezed without dispersion forces, that modulus can't be trusted, and nor can a slope per GPa, so neither counts as a result.", "The r²SCAN gap changes by −4 meV when squeezed and by +37 meV when stretched. Those make no single slope. The squeezed side alone gives a dE/d ln V of 0.21 eV and the stretched side 1.84, and neither counts as a result.", "The least direct gap changes by −4 meV when squeezed and by +37 meV when stretched. Those make no single slope. The squeezed side alone gives a dE/d ln V of 0.21 eV and the stretched side 1.84, and neither counts as a result.", "The remaining notes are on the crystal's structure and ground state.", "Its volume ends 7% larger and its cell's c ends 7% longer than in the measured structure from which it began, which is beyond the usual error."]}, "run_times": {"this_property": ["Our DFT code, r²SCAN relaxation in a fixed cell, 5 runs (6 atoms, 294 k-points): from 12 s (3 steps) to 24 s (4 steps) on 4 vCPUs (AMD EPYC), summing to 90 s.", "Our DFT code, r²SCAN single point with band energies, 3 runs (6 atoms, 64 k-points): from 9 s (bands at 24 k-points) to 10 s (bands at 42 k-points) on 4 vCPUs (AMD EPYC), summing to 29 s.", "Together these used 7.9 vCPU-minutes."]}}